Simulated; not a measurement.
{"formula": "LaBiOS2", "space_group": "P4/nmm", "property": "Seebeck coefficient against doping and temperature", "of": {"carriers": "holes"}, "method": {"name": "Boltzmann equation at a constant relaxation time, on HSE06's bands with spin–orbit coupling, as our own script fitted them to its levels and r²SCAN's", "program": "The DFT code and BoltzTraP2 26.3.1", "known_error": "In our tests on 16 doped crystals with gaps under 1 eV in r²SCAN, it missed 66 measured coefficients by 20 μV/K in the median, and nine in ten by under 70. Our checks add no k-points between the lines that a note describes, so a value can occasionally be off by several times what they show, above all where many bands cross near an edge, as in a supercell."}, "notes": ["The undoped values hang on the gap, and the coefficient above all on the assumption that electrons and holes have the same relaxation time. At 300 K they hold only for a perfect crystal, since a real one's defects can outnumber so few carriers.", "Each mass is that of one parabolic band with as many holes and the same conductivity or Seebeck coefficient. Those are of the holes alone, and count the undoped crystal's own among them.", "While one sign of carrier conducts, the coefficient depends on how the relaxation time changes with energy, and not on its length. The second set of values has scattering in proportion to the density of states, which in doped crystals missed measurements by more, nearly always falling short, and sometimes had the wrong sign.", "The highest power factor is sought among the dopings of 10¹⁷ to 10²¹ per cm³ that give the coefficient the carriers' own sign, and leave the Fermi level within 0.5 eV of the gap.", "Doping only moves the Fermi level in the static crystal's bands, which is crude at 10²¹ per cm³. Phonon drag and polarons are left out, and whether the crystal can be so doped or so heated isn't calculated.", "The remaining notes are on the crystal's structure and ground state.", "The ground state's two gaps alone don't show whether spin–orbit coupling has inverted the bands.", "Without spin–orbit coupling, the gap in r²SCAN+rVV10 of a compound of Pb, Bi or Po can be far wider than the real one, as it is in PbTe and Bi₂Te₃.", "With spin–orbit coupling a gap in r²SCAN+rVV10 is usually too narrow, unless the bands are inverted, so it needn't be nearer the real one than the gap without."], "caution": "Some of these results are doubtful; see the notes after them.", "values": {"net_doping_per_cm3": [1e+18, 1e+19, 1e+20, 1e+21], "seebeck_coefficient_microvolt_per_K": {"300 K": [525, 326, 123, 24], "600 K": [538, 375, 175, 52], "900 K": [16, 362, 216, 81]}, "seebeck_coefficient_with_scattering_by_density_of_states_microvolt_per_K": {"300 K": [537, 339, 138, -24], "600 K": [522, 374, 169, -27], "900 K": [-93, 320, 187, -12]}, "seebeck_coefficient_by_axis_microvolt_per_K": {"a": {"300 K": [525, 326, 123, 24], "600 K": [538, 375, 175, 52], "900 K": [15, 362, 215, 80]}, "c": {"300 K": [null, null, null, null], "600 K": [null, null, null, null], "900 K": [null, null, null, null]}}, "conductivity_over_relaxation_time_1e18_per_ohm_m_s": {"300 K": [0.091, 0.9, 8.7, 54], "600 K": [0.088, 0.84, 8.2, 53], "900 K": [0.35, 0.83, 7.5, 50]}, "conductivity_over_relaxation_time_by_axis_1e18_per_ohm_m_s": {"a": {"300 K": [0.14, 1.4, 13, 80], "600 K": [0.13, 1.3, 12, 79], "900 K": [0.52, 1.2, 11, 75]}, "c": {"300 K": [null, null, null, null], "600 K": [null, null, null, null], "900 K": [null, null, null, null]}}, "undoped_seebeck_coefficient_microvolt_per_K": {"300 K": -270, "600 K": -142, "900 K": -110}, "undoped_seebeck_coefficient_with_scattering_by_density_of_states_microvolt_per_K": {"300 K": -541, "600 K": -273, "900 K": -204}, "undoped_seebeck_coefficient_by_axis_microvolt_per_K": {"a": {"300 K": -272, "600 K": -143, "900 K": -111}, "c": {"300 K": null, "600 K": null, "900 K": null}}, "undoped_conductivity_over_relaxation_time_1e18_per_ohm_m_s": {"300 K": 1.9e-05, "600 K": 0.027, "900 K": 0.36}, "undoped_conductivity_over_relaxation_time_by_axis_1e18_per_ohm_m_s": {"a": {"300 K": 2.8e-05, "600 K": 0.041, "900 K": 0.53}, "c": {"300 K": null, "600 K": null, "900 K": null}}, "undoped_carriers_of_each_sign_per_cm3": {"300 K": 81000000000000.0, "600 K": 1.3e+17, "900 K": 1.8e+18}, "fermi_level_below_the_valence_band_top_eV": {"300 K": [-0.1, -0.04, 0.04, 0.36], "600 K": [-0.24, -0.12, 0.02, 0.34], "900 K": [-0.34, -0.22, -0.03, 0.3]}, "conductivity_mass_in_electron_masses": {"300 K": [0.31, 0.31, 0.32, 0.52], "600 K": [0.33, 0.33, 0.34, 0.53], "900 K": [0.36, 0.36, 0.38, 0.56]}, "seebeck_mass_in_electron_masses": {"300 K": [1.3, 1.3, 1.0, 0.8], "600 K": [0.93, 0.92, 0.83, 0.88], "900 K": [0.83, 0.83, 0.79, 0.95]}, "highest_power_factor_over_relaxation_time_1e10_W_per_m_K2_s": {"300 K": 15, "600 K": 25, "900 K": 37}, "doping_at_that_power_factor_per_cm3": {"300 K": 5e+19, "600 K": 1e+20, "900 K": 2e+20}, "seebeck_coefficient_at_that_power_factor_microvolt_per_K": {"300 K": 182, "600 K": 179, "900 K": 169}, "gap_of_these_bands_eV": 0.68}, "structure": {"origin_choice": 2, "cell": {"a": 4.031, "c": 13.976}, "sites": [["La", "2c", 0.25, 0.25, 0.0895], ["Bi", "2c", 0.25, 0.25, 0.6303], ["O", "2a", 0.75, 0.25, 0], ["S", "2c", 0.25, 0.25, 0.3902], ["S", "2c", 0.25, 0.25, 0.8084]], "relaxed_in": "r²SCAN+rVV10", "starting_structure": "a calculated one from the Materials Project"}, "ground_state": {"method": "r²SCAN+rVV10", "program": "dft", "energy_above_hull_meV_per_atom": 0, "magnetic_order": "none"}, "notes_on_the_results": {"notes": ["The bands are r²SCAN's, corrected by a fit to HSE06's own levels at 53 k-points. Near the edges the fit misses a point that is left out of it by about 6 meV, on average.", "The bands have a gap of 0.68 eV, against a gap of 0.49 eV in r²SCAN with spin–orbit coupling. HSE06 was made self-consistent on a thin k-mesh, which can widen a narrow gap by about 0.05 eV. HSE06 places f bands only roughly, so these results would be unreliable if the narrow f bands of La lay near a band edge, which this calculation doesn't tell.", "The sums count the calculated bands' states within 1.2 eV of the band edges, with BoltzTraP2's limit on the Fermi function's argument (fd._FD_XMAX) set to 60. For the second set, our script finds the mean squared velocity at each energy in bins of 0.005 meV, on up to eight randomly shifted k-meshes.", "BoltzTraP2 interpolated the bands from 301 k-points that symmetry leaves distinct, and misses further points near the edges by about 3 meV. The crystal's lattice planes lie up to 14.0 Å apart, so each k-point near a band edge was put on a line of 12 across the zone, at right angles to those planes. As a check, the sums were repeated with lines of half as many, and with a Fourier series that is smoother from one line to the next, each time with other random shifts. That changes the given tables of Seebeck coefficients and conductivities by 5% or less, with a coefficient's size taken as at least 86 μV/K and at most 500. The values along an axis are null wherever it conducts under 2% as well as the best, since the fit's errors of a few meV can exceed the bands' own dispersion along it.", "The undoped crystal's own electrons and holes change the coefficient by 10 μV/K or more up to 10¹⁸ per cm³ at 600 K and up to 10¹⁹ at 900 K, and the second set's often at heavier doping and lower temperature too. Those values hang on the gap, and on giving electrons and holes the same relaxation time.", "The values without an axis are for grains of all orientations side by side. It can conduct under 5% as well along c as it does at best, so the coefficient there is of little use, and a few carriers of the other sign can set it.", "The remaining notes are on the crystal's structure and ground state.", "Learned potentials relaxed some other structures of this formula and put them higher, and DFT didn't calculate them, so one may still be lower."]}, "run_times": {"this_property": ["r²SCAN single point, 2 runs (10 atoms): 9 s (36 k-points) and 12 s (243 k-points) on 4 vCPUs (AMD EPYC).", "r²SCAN single point with band energies, 5 runs (10 atoms, 36 k-points): from 8 s (bands at 7 k-points) to 15 s (bands at 41 k-points) on 4 vCPUs (AMD EPYC), summing to 51 s.", "r²SCAN+SOC single point with band energies, 5 runs (10 atoms, 36 k-points): from 14 s (bands at 30 k-points) to 44 s (bands at 111 k-points) on 16 vCPUs, summing to 2.3 min.", "r²SCAN+SOC single point with band energies, 2 runs (10 atoms, 36 k-points): 19 s (bands at 4 k-points) and 22 s (bands at 6 k-points) on 4 vCPUs (AMD EPYC).", "Gaussian-process model of a hybrid's correction to the bands, 3 runs: 1 s each on 4 vCPUs (AMD EPYC), summing to 3 s.", "HSE06+SOC single point with band energies, 2 runs (10 atoms, 16 k-points, light settings): 2.8 min (bands at 20 k-points) and 2.9 min (bands at 27 k-points) on 16 vCPUs (AMD EPYC).", "BoltzTraP2, band interpolation and Boltzmann transport, 3 runs (10 atoms, 7 bands): from 26 s to 31 s (both of those: 301 irreducible k-points) on 4 vCPUs (AMD EPYC), summing to 85 s.", "Together these used 2.4 vCPU-hours."]}}